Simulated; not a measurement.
{"film": "silicon-rich hydrogenated amorphous silicon nitride (SiN:H) with 13% H", "guest": "Mo", "method": "Plane-wave PAW DFT in our DFT code, at Γ, in fixed periodic cells with one added atom of the guest. Many starts were proposed by a learned potential, and r²SCAN found every structure here, with a cutoff of 330 eV, coarse grids and a held total spin. Energies are single points at those structures, with a free spin and the program's search for lower electronic states, in r²SCAN, r²SCAN+rVV10 and PBEsol at 570 eV, and in HSE06 and DD-PBE0 at 510 eV. (The cutoffs are smooth, and the program's warnings quote their upper ends, 10% higher.) Another method may prefer another site, spin or path than r²SCAN's. DD-PBE0 is PBE0 with 1/ε∞ of exact exchange, here 0.25. A full shell with a wide gap was tested for a magnetic state only in r²SCAN. There is no spin–orbit coupling, and no thermal or zero-point term. A cell's highest filled and lowest empty Kohn–Sham levels are given where they lie at the guest, shifted for its images, which can put them outside the gap.", "cells": "The film is modelled by 5 periodic cells, with no surface, which were chosen from 12 for a low energy and a wide gap. Each was built from chosen groups, with no dangling bond, by Wooten, Winer and Weaire's bond switching on our own rough springs, at a chosen 2.6 g/cm³, so its chemistry is assumed, and a deposited film has more defects. The learned potential PET-MAD-S 1.6 then relaxed each, with or without a brief anneal, and kept whichever of 50 or more local disturbances lowered it, and r²SCAN+rVV10 relaxed it to zero stress. This record uses 2 of them.", "check_against_measurements": "We found no measured energy of solution or charge level to check these against. Ten ions' bonds in silica, two silicate glasses and As₂Se₃ were a mean of 3.7% from those in X-ray absorption, and mostly too long, which missed our mark of 3%. The measured ions have compensating charges nearby, which these lack, and six are in a glass of another composition.", "known_errors": "Cells scatter by a median 0.14 eV, and in 10 trials another seed's first search moved the stablest energy by a mean of 0.15 eV (each about 6% of a typical one), and at worst by 0.65 eV. In cells four times as large, 9 energies at charge +1 moved by a mean of 0.02 eV (about 1%), 16 at +2 by 0.10 eV (2%), and 10 at higher charges by 0.25 eV (5%), and at worst by 0.53 eV. About a tenth of charged sites have a potential that is centred away from the guest, and can be further off. VASP's r²SCAN, at the same structures, differed from 21 energies of solution by a mean of 0.04 eV (1.5%). A search twice as hard found a site over 0.1 eV lower for 16 of 81 charges, and ended that much higher for 3. Real films have rarer and deeper sites, and other defects, than a few small cells do, and their density may differ.", "film_alone": {"atoms_in_a_cell": {"Si": 52, "N": 56, "H": 16}, "density_g_per_cm3": 2.63, "r²SCAN_permittivity_at_Γ_as_a_median_of_three_cells": {"static": 7.06, "optical": 4.07}, "gap_at_Γ_eV": {"r²SCAN": 2.62, "r²SCAN+rVV10": 2.59, "PBEsol": 2.21, "HSE06": 3.29, "DD-PBE0": 4.03}, "flaws_summed_over_these_cells": {"Si with 3 bonds": 2}}, "definitions": "An energy of solution is that of moving one atom from its own crystal (bcc Mo, relaxed in each semilocal method on a dense mesh), or from the vacuum, to the lowest site found in a cell. Any electrons go to or from the middle of that method's gap. A real contact sets another Fermi level, and each eV higher adds the charge × 1 eV, so a negative energy needn't mean that the metal dissolves. A charge is the whole cell's, and needn't be the guest's oxidation state. Its images are corrected by Kumagai and Oba's scheme. Charges from 0 to +4 were tried. A learned potential relaxed over 100 starts in a cell, in its voids and its bonds, and at each charge r²SCAN relaxed the lowest few and some others. The guest replaces no atom, so a slow reaction with the film could end lower. A charge has values only if r²SCAN leaves no loose electron, hole or spin in the film in at least half of the cells, though the film's own bonds may take up or give a pair of electrons. A level under 0 or over the gap lies in a band. Two of the film's atoms count as bonded up to 0.33 Å over their covalent radii's sum, unless both are Si, Ge, B or P and they share two or more N, O or C neighbours. A bond is listed as broken or made only if their distance also changes by over 0.5 Å, and a metal's contacts with metals, Si or Ge aren't listed.", "stablest_charge_at_mid-gap": {"r²SCAN": "0", "r²SCAN+rVV10": "0", "PBEsol": "0", "HSE06": "0", "DD-PBE0": "0"}, "its_mean_energy_of_solution_eV": {"from_its_crystal": {"r²SCAN": 2.04, "r²SCAN+rVV10": 1.97, "PBEsol": 2.05}, "from_the_free_atom": {"r²SCAN": -3.58, "r²SCAN+rVV10": -4.02, "PBEsol": -5.06, "HSE06": -3.31, "DD-PBE0": -3.32}}, "references'_moments_μB": {"the_free_atom": 6.0}, "mean_charge_levels_over_the_valence_edge_eV": {"r²SCAN": {"+3/+2": -0.56, "+2/+1": 0.14, "+1/0": 0.79}, "r²SCAN+rVV10": {"+4/+3": -1.45, "+3/+2": -0.56, "+2/+1": 0.12, "+1/0": 0.78}, "PBEsol": {"+4/+3": -1.79, "+3/+2": -0.71, "+2/0": 0.57}, "HSE06": {"+4/+3": -1.21, "+3/+2": -0.16, "+2/+1": 0.54, "+1/0": 1.24}, "DD-PBE0": {"+4/+3": -0.85, "+3/+2": 0.21, "+2/+1": 0.89, "+1/0": 1.62}}, "methods_agree_on": {"the_stablest_charge": true, "the_sign_from_its_crystal": true, "the_sign_from_the_free_atom": true}, "by_charge": {"0": {"mean_from_its_crystal_eV": {"r²SCAN": 2.04, "r²SCAN+rVV10": 1.97, "PBEsol": 2.05}, "mean_from_the_free_atom_eV": {"r²SCAN": -3.58, "r²SCAN+rVV10": -4.02, "PBEsol": -5.06, "HSE06": -3.31, "DD-PBE0": -3.32}, "r²SCAN_lowest_sites": {"cell 1": {"from_its_crystal_eV": 2.99, "film's_bonds_changed": {"broken": {"Si–H": 1}}, "neighbours_Å": "H 1.70, Si 2.33, N 2.42, Si 2.43, N 2.61", "cell's_moment_μB": 2.0, "guest's_Hirshfeld_moment_μB": 1.83, "highest_filled_level": {"over_the_film's_valence_edge_eV": 0.9, "share_on_the_guest": 0.39}, "lowest_empty_level": {"over_the_film's_valence_edge_eV": 2.1, "share_on_the_guest": 0.54}, "atoms_within_3.6_Å_of_the_guest_xyz": "H 1.59 -0.48 -0.34; Si 0.91 -1.63 1.40; N -0.39 2.28 -0.73; Si 0.68 1.12 2.05; N -2.44 0.83 0.43; Si -2.26 0.17 2.14; Si -1.95 2.48 0.08; N -2.11 -0.71 -2.25; N -2.20 -1.51 1.73; N -0.81 0.67 3.02; Si -3.15 -0.24 -0.81; Si 0.99 3.13 -0.02; N 0.72 2.92 1.67; N -0.47 1.18 -3.35"}, "cell 2": {"from_its_crystal_eV": 1.08, "film's_bonds_changed": {"broken": {"Si–N": 1}}, "neighbours_Å": "H 1.87, H 1.88, N 2.20, Si 2.30, Si 2.37, Si 2.58", "cell's_moment_μB": 0, "highest_filled_level": {"over_the_film's_valence_edge_eV": 0.45, "share_on_the_guest": 0.39}, "lowest_empty_level": {"over_the_film's_valence_edge_eV": 2.4, "share_on_the_guest": 0.11}, "atoms_within_3.6_Å_of_the_guest_xyz": "H -1.03 0.22 -1.54; H -0.80 1.66 0.37; N 1.63 1.01 -1.07; Si -1.90 -0.98 -0.83; Si -0.53 -1.40 1.75; Si -0.13 1.41 1.82; Si 1.65 -1.54 0.73; Si 0.45 -2.16 -1.34; Si 2.16 2.10 0.12; Si 1.48 0.41 -2.65; N 1.32 2.31 1.72; N 0.63 -2.67 1.64; N -1.35 -2.51 -1.45; N 0.96 -1.29 -2.77"}}}, "+1": {"mean_from_its_crystal_eV": {"r²SCAN": 2.55, "r²SCAN+rVV10": 2.48, "PBEsol": 2.65}, "mean_from_the_free_atom_eV": {"r²SCAN": -3.06, "r²SCAN+rVV10": -3.51, "PBEsol": -4.47, "HSE06": -2.91, "DD-PBE0": -2.92}, "r²SCAN_lowest_sites": {"cell 1": {"from_its_crystal_eV": 3.12, "charge_correction_in_that_eV": 0.23, "film's_bonds_changed": "none", "neighbours_Å": "H 1.83, N 2.37, Si 2.51, N 2.77", "cell's_moment_μB": 3.0, "guest's_Hirshfeld_moment_μB": 2.6, "highest_filled_level": {"over_the_film's_valence_edge_eV": -0.33, "share_on_the_guest": 0.62}, "lowest_empty_level": {"over_the_film's_valence_edge_eV": 1.3, "share_on_the_guest": 0.62}}, "cell 2": {"from_its_crystal_eV": 1.98, "charge_correction_in_that_eV": 0.23, "film's_bonds_changed": {"broken": {"Si–Si": 2, "Si–N": 1}}, "neighbours_Å": "H 1.87, H 1.87, N 2.12, Si 2.35, Si 2.40, Si 2.64", "cell's_moment_μB": 1.0, "guest's_Hirshfeld_moment_μB": 0.6, "lowest_empty_level": {"over_the_film's_valence_edge_eV": 0.42, "share_on_the_guest": 0.4}}}}, "+2": {"mean_from_its_crystal_eV": {"r²SCAN": 3.72, "r²SCAN+rVV10": 3.65, "PBEsol": 3.12}, "mean_from_the_free_atom_eV": {"r²SCAN": -1.89, "r²SCAN+rVV10": -2.34, "PBEsol": -4.0, "HSE06": -1.81, "DD-PBE0": -1.8}, "r²SCAN_lowest_sites": {"cell 1": {"from_its_crystal_eV": 3.77, "charge_correction_in_that_eV": 0.81, "film's_bonds_changed": {"broken": {"Si–Si": 1, "Si–H": 1}, "made": {"Si–N": 1, "Si–H": 1}}, "neighbours_Å": "H 1.73, H 2.00, N 2.25, Si 2.39, Si 2.46, N 2.54, Si 2.55, Si 2.62", "cell's_moment_μB": 0, "lowest_empty_level": {"over_the_film's_valence_edge_eV": 0.87, "share_on_the_guest": 0.27}, "atoms_within_3.6_Å_of_the_guest_xyz": "H 1.26 -0.47 -1.08; H 1.73 0.61 0.80; N -0.75 2.08 0.44; Si -1.04 -1.72 -1.30; Si 0.50 0.81 -2.22; Si -1.49 1.64 -1.07; N -1.49 -0.17 2.05; Si -2.20 -1.03 0.76; Si 1.12 -2.25 0.73; Si -1.54 1.56 1.92; H -0.73 2.12 -2.36; Si 2.23 1.96 1.39; H 2.30 -1.83 1.52; N 0.14 -2.45 -2.35; N -2.57 -1.38 -2.04; N 1.66 3.15 0.25; N -0.01 -3.16 1.68"}, "cell 2": {"from_its_crystal_eV": 3.67, "charge_correction_in_that_eV": 0.89, "film's_bonds_changed": {"broken": {"Si–Si": 1, "Si–N": 1}}, "neighbours_Å": "H 1.77, H 1.94, N 2.07, Si 2.37, Si 2.44, Si 2.75", "cell's_moment_μB": 0, "lowest_empty_level": {"over_the_film's_valence_edge_eV": 0.17, "share_on_the_guest": 0.3}}}}, "+3": {"mean_from_its_crystal_eV": {"r²SCAN": 5.59, "r²SCAN+rVV10": 5.5, "PBEsol": 4.94}, "mean_from_the_free_atom_eV": {"r²SCAN": -0.02, "r²SCAN+rVV10": -0.48, "PBEsol": -2.18, "HSE06": 0.0, "DD-PBE0": 0.01}, "r²SCAN_lowest_sites": {"cell 1": {"from_its_crystal_eV": 5.76, "charge_correction_in_that_eV": 1.57, "film's_bonds_changed": {"broken": {"Si–Si": 1, "Si–H": 1}, "made": {"Si–N": 1, "Si–H": 1}}, "neighbours_Å": "H 1.73, H 2.00, N 2.26, Si 2.39, Si 2.46, Si 2.54, N 2.54, Si 2.62", "cell's_moment_μB": 1.0, "atoms_within_3.6_Å_of_the_guest_xyz": "H 1.26 -0.47 -1.08; H 1.73 0.60 0.80; N -0.75 2.08 0.45; Si -1.03 -1.72 -1.31; Si 0.51 0.81 -2.22; Si -1.48 1.64 -1.08; Si -2.20 -1.02 0.75; N -1.49 -0.17 2.05; Si 1.12 -2.25 0.73; Si -1.54 1.56 1.92; H -0.73 2.12 -2.37; Si 2.23 1.96 1.39; H 2.30 -1.83 1.53; N 0.14 -2.45 -2.34; N 1.66 3.15 0.25; N -2.58 -1.39 -2.04; N -0.02 -3.16 1.68"}, "cell 2": {"from_its_crystal_eV": 5.42, "charge_correction_in_that_eV": 1.62, "film's_bonds_changed": {"broken": {"Si–Si": 3, "Si–N": 1}, "made": {"Si–H": 1}}, "neighbours_Å": "H 1.85, H 1.88, N 2.13, Si 2.35, Si 2.39, Si 2.65", "cell's_moment_μB": 1.0, "guest's_Hirshfeld_moment_μB": 0.61, "highest_filled_level": {"over_the_film's_valence_edge_eV": -1.29, "share_on_the_guest": 0.24}, "lowest_empty_level": {"over_the_film's_valence_edge_eV": -0.3, "share_on_the_guest": 0.4}, "atoms_within_3.6_Å_of_the_guest_xyz": "H -0.95 0.19 -1.58; H -0.92 1.57 0.44; N 1.63 0.92 -1.02; Si -1.89 -0.99 -0.90; Si -0.54 -1.41 1.80; Si -0.12 1.43 1.87; Si 1.67 -1.54 0.76; Si 0.51 -2.19 -1.39; Si 2.19 2.08 0.14; Si 1.49 0.39 -2.66; N 1.31 2.32 1.70; N -1.29 -2.51 -1.45; N 0.64 -2.64 1.67; N 1.07 -1.34 -2.84"}}}, "+4": {"mean_from_its_crystal_eV": {"r²SCAN+rVV10": 8.25, "PBEsol": 7.83}, "mean_from_the_free_atom_eV": {"r²SCAN+rVV10": 2.26, "PBEsol": 0.72, "HSE06": 2.85, "DD-PBE0": 2.87}, "r²SCAN_lowest_sites": {"cell 1": {"charge_correction_in_that_eV": 3.48, "film's_bonds_changed": "none", "neighbours_Å": "H 1.88, H 1.95, N 2.23, N 2.24, N 2.27, N 2.32", "cell's_moment_μB": 2.0, "guest's_Hirshfeld_moment_μB": 2.39, "atoms_within_3.6_Å_of_the_guest_xyz": "H 0.64 -1.37 -1.11; H 0.85 0.74 -1.60; N 0.70 2.06 0.45; N 1.80 -0.26 1.32; N -0.64 -0.50 2.12; N -2.28 0.00 -0.45; Si 0.85 -1.39 2.37; Si 1.39 2.21 -1.21; H 2.65 -0.66 0.92; Si 1.87 1.50 1.71; Si -0.98 2.77 0.71; Si -2.37 1.73 -0.77; Si 0.67 -2.93 -1.33; Si -0.58 1.08 3.10; N 0.86 -2.86 1.50; N -1.59 2.21 -2.20; N -1.55 2.22 2.28; Si -2.97 -0.97 -1.72"}, "cell 2": {"from_its_crystal_eV": 7.63, "charge_correction_in_that_eV": 3.02, "film's_bonds_changed": {"broken": {"Si–Si": 2, "Si–N": 1}, "made": {"Si–H": 1}}, "neighbours_Å": "H 1.77, H 1.94, N 2.08, Si 2.37, Si 2.42, N 2.66", "cell's_moment_μB": 0, "highest_filled_level": {"over_the_film's_valence_edge_eV": -1.74, "share_on_the_guest": 0.28}, "lowest_empty_level": {"over_the_film's_valence_edge_eV": -0.49, "share_on_the_guest": 0.29}, "atoms_within_3.6_Å_of_the_guest_xyz": "H -0.92 -0.23 -1.49; H -1.06 1.62 0.18; N 1.51 0.82 -1.17; Si -0.67 -1.51 1.70; Si -0.63 1.52 1.72; Si 1.50 -1.81 0.60; Si -2.03 -1.16 -0.69; N 1.03 1.92 1.53; Si 0.31 -2.34 -1.44; Si 2.03 1.97 -0.01; Si 1.35 0.22 -2.78; N 0.41 -2.82 1.52; N -1.46 -2.66 -1.31; N 0.87 -1.51 -2.89; H -0.18 3.14 -1.66"}}}}, "doubts": ["Some of these results are doubtful; see the notes after them."], "notes_on_the_results": {"doubts": ["No lower charge than the stablest was tried.", "At charge +1, the cells' sites rank quite differently in PBEsol than in r²SCAN, so the mean there is probably too high, and its levels unsure.", "At charge +3 in cell 1, in r²SCAN, r²SCAN+rVV10, PBEsol and HSE06, a hole lies in the film, or in a new bond between its anions.", "At charge +3 in cell 1, in DD-PBE0, much of the spin lies in the film, away from the guest.", "At charge +3 in cell 1, the program questions the state or energy in r²SCAN, r²SCAN+rVV10 and PBEsol (unconfirmed_state).", "At charge +4 in cell 1, in r²SCAN, r²SCAN+rVV10, PBEsol, HSE06 and DD-PBE0, a hole lies in the film, or in a new bond between its anions.", "At charge +4, the cells' sites rank quite differently in PBEsol than in r²SCAN, so the mean there is probably too high, and its levels unsure."]}, "run_times": ["the guest's starting places, by geometry alone, 2 runs: 17 s each on 4 vCPUs (AMD EPYC).", "relaxations with a learned potential, and not DFT, 20 runs (125 atoms): 5 to 29 s each on one shared H100.", "relaxations at each charge, in r²SCAN at the searches' cutoff, in our DFT code, 2 runs (125 atoms): 2,395 to 5,032 s each on 16 vCPUs (AMD EPYC, Intel Xeon).", "single points in r²SCAN, then r²SCAN+rVV10, then PBEsol, with the search for lower states, in our DFT code, 12 runs (124 to 125 atoms): 68 to 840 s each on 8 vCPUs (AMD EPYC, Intel Xeon).", "single points in HSE06, then DD-PBE0, with the search for lower states, in our DFT code, 2 runs (124 atoms): 13 to 14 s each on one H200.", "single points in HSE06, then DD-PBE0, with the search for lower states, in our DFT code, 10 runs (125 atoms): 28 to 43 s each on one H100.", "relaxations of the film with the guest taken out, in r²SCAN at the searches' cutoff, in our DFT code, 2 runs (124 atoms): 357 to 1,145 s each on 4 vCPUs (AMD EPYC, Intel Xeon).", "single points in r²SCAN, with the search for lower states, in our DFT code (124 atoms): 193 s on 8 vCPUs (Intel Xeon).", "the free atom in r²SCAN, in our DFT code (1 atoms): 24 s on 8 vCPUs (AMD EPYC).", "the free atom in r²SCAN+rVV10, in our DFT code (1 atoms): 32 s on 8 vCPUs (AMD EPYC).", "the free atom in PBEsol, in our DFT code (1 atoms): 15 s on 8 vCPUs (AMD EPYC).", "the free atom in HSE06, in our DFT code (1 atoms): 23 s on 8 vCPUs (AMD EPYC).", "the free atom in DD-PBE0, in our DFT code (1 atoms): 31 s on 8 vCPUs (AMD EPYC).", "the guest's own crystal, relaxed in r²SCAN, in our DFT code (1 atoms): 11 s on 8 vCPUs (AMD EPYC).", "the guest's own crystal, relaxed in r²SCAN+rVV10, in our DFT code (1 atoms): 14 s on 8 vCPUs (AMD EPYC).", "the guest's own crystal, relaxed in PBEsol, in our DFT code (1 atoms): 8 s on 8 vCPUs (AMD EPYC)."]}